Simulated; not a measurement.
{"formula": "In2Mo3O12", "space_group": "Pbcn", "property": "orbital make-up of the electronic states", "method": {"name": "r²SCAN, with Löwdin's projections of the states", "program": "our DFT code", "known_error": "In our tests on 61 crystals, our DFT code and VASP agreed within 0.05 eV on a centre and 1 point on a share nine times in ten, but another choice of orbitals often changes a share by 10 to 60% of itself, and typically moves a centre by 0.1 eV, or by 0.3 for an early metal's d and 0.7 for a metal's p."}, "notes": ["Our DFT code projects the states on free atoms' orbitals, made orthogonal by Löwdin's method, and our own script averages over energy, so counts and shares are approximate.", "A shell's centre is the mean energy of the middle 80% of its filled states, over all its element's atoms, and its marks are the means around their 10% and 90% points. Its count includes its share of the bonds, so a formally empty shell has one too.", "What a shell has below the lowest energy that is counted, as in the 2s bands of N, O and F, is left out, so its count can be short.", "Energies are from the valence-band top, and states are counted down to −12 eV, or −17 for In 5s. A shell may have gaps between its marks, so its centre is a mean and needn't be a level. Weight in a distant band can pull a mark far out, and the centre too.", "The shares of the highest filled and the lowest empty state are means over any states that are degenerate with them. Those within 0.3 eV can differ, since a flatter band nearby can outweigh that state.", "The rest of the states lies in shells that aren't named, such as most elements' outer s, or in no orbital, as between the atoms. Most metals' empty p shells aren't projected on, so their neighbours' counts and shares take in part of that weight.", "These states are calculated without spin–orbit coupling, which would split In 5p.", "The remaining notes are on the crystal's structure and ground state.", "In a wide-gap oxide of Ti, V, Nb, Ta, Mo or W, the gap in r²SCAN is typically 0 to 15% below the measured edge of absorption, by our tests."], "structure": {"cell": {"a": 13.339, "b": 9.675, "c": 9.765}, "sites": [["In", "8d", 0.1192, 0.2492, 0.0372], ["Mo", "4c", 0, 0.9754, 0.25], ["Mo", "8d", 0.1457, 0.4, 0.3786], ["O", "8d", 0.0281, 0.3273, 0.4159], ["O", "8d", 0.056, 0.1282, 0.8767], ["O", "8d", 0.0928, 0.0814, 0.1759], ["O", "8d", 0.1409, 0.4195, 0.9029], ["O", "8d", 0.1757, 0.3669, 0.2057], ["O", "8d", 0.2364, 0.3268, 0.4877]], "relaxed_in": "r²SCAN", "starting_structure": "a calculated one from the Materials Cloud three-dimensional crystals database, as copied in the data set Massive Atomic Diversity"}, "values": {"filled_shells": {"In 5s": {"electrons_per_atom": 0.5, "centre_eV": -5.26, "lower_mark_eV": -5.5, "upper_mark_eV": -3.4}, "In 5p": {"electrons_per_atom": 0.6, "centre_eV": -3.52, "lower_mark_eV": -4.3, "upper_mark_eV": -1.1}, "Mo 4d": {"electrons_per_atom": 3.4, "centre_eV": -3.33, "lower_mark_eV": -4.6, "upper_mark_eV": -2.5}, "O 2p": {"electrons_per_atom": 4.8, "centre_eV": -1.65, "lower_mark_eV": -4.2, "upper_mark_eV": -0.2}}, "shares_within_0.3_eV_of_the_valence_band_top_percent": {"O 2p": 98, "the rest": 2}, "shares_within_0.3_eV_of_the_conduction_band_bottom_percent": {"Mo 4d": 52, "O 2p": 27, "In 5s": 9, "In 5p": 3, "the rest": 9}, "shares_of_the_highest_filled_state_percent": {"O 2p": 99, "the rest": 1}, "shares_of_the_lowest_empty_state_percent": {"Mo 4d": 51, "O 2p": 23, "In 5s": 13, "In 5p": 2, "the rest": 12}}, "ground_state": {"method": "r²SCAN", "program": "our DFT code", "energy_above_hull_meV_per_atom": 0, "magnetic_order": "none"}, "run_times": {"this_property": ["Our DFT code, r²SCAN single point with density of states (68 atoms, 3×3×3 k-mesh, 180-point k-mesh for the density of states): 4.2 min on 16 vCPUs (AMD EPYC)."]}}